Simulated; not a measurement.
{"formula": "CdNpVO6", "space_group": "C2/c", "property": "orbital make-up of the electronic states", "method": {"name": "r²SCAN+U (U = 1 eV on Np and 1 eV on V), with Löwdin's projections of the states", "program": "dft", "known_error": "We haven't tested it with a U on an f shell, and without a U another choice of orbitals often changes a share by 10 to 60% of itself, and typically moves a centre by 0.1 eV, or by 0.3 for an early metal's d and 0.7 for a metal's p."}, "notes": ["The DFT code projects the states on free atoms' orbitals, made orthogonal by Löwdin's method, and our own script averages over energy, so counts and shares are approximate.", "A shell's centre is the mean energy of the middle 80% of its filled states, over all its element's atoms, and its marks are the means around their 10% and 90% points. Its count includes its share of the bonds, so a formally empty shell has one too.", "What a shell has below the lowest energy that is counted, as in the 2s bands of N, O and F, is left out, so its count can be short.", "In our tests against measurement (in arXiv:1505.05245 and arXiv:2007.11150), r²SCAN put the d states of Zn and Cd 1.6 to 3.2 eV too high.", "Energies are from the valence-band top, and states are counted down to −12 eV, or −17 for Cd 4d. A shell may have gaps between its marks, so its centre is a mean and needn't be a level. Weight in a distant band can pull a mark far out, and the centre too.", "The U lowers the filled states of the shell that it acts on and raises the empty ones, so these figures depend on its size.", "In reality the 5f states of Np are much changed by spin–orbit coupling and by correlation, which are left out, so their figures are only a rough guide.", "The shares of the highest filled and the lowest empty state are means over any states that are degenerate with them. Those within 0.3 eV can differ, since a flatter band nearby can outweigh that state.", "The rest of the states lies in shells that aren't named, such as most elements' outer s, or in no orbital, as between the atoms. Most metals' empty p shells aren't projected on, so their neighbours' counts and shares take in part of that weight.", "The d shell of Np is wide enough to take in part of the neighbours' states, so its weight in the filled states can be too high.", "The remaining notes are on the crystal's structure and ground state.", "The ground state's moments on neptunium are the spins alone, without the orbital moments that spin–orbit coupling brings. The real moments on neptunium, and their order, may be quite different, or they may vanish.", "With spin–orbit coupling a gap in r²SCAN+U is usually too narrow, so it needn't be nearer the real one than the gap without.", "r²SCAN+U can choose the wrong magnetic order, or give one to a crystal that really has none."], "caution": "The crystal's structure or ground state is in some doubt; see the notes after the results.", "values": {"filled_shells": {"Cd 4d": {"electrons_per_atom": 9.9, "centre_eV": -7.56, "lower_mark_eV": -7.9, "upper_mark_eV": -6.3}, "Np 6d": {"electrons_per_atom": 1.5, "centre_eV": -3.98, "lower_mark_eV": -5.4, "upper_mark_eV": -2.5}, "Np 5f": {"electrons_per_atom": 3.8, "centre_eV": -1.17, "lower_mark_eV": -3.4, "upper_mark_eV": 0.0}, "V 3d": {"electrons_per_atom": 2.9, "centre_eV": -4.39, "lower_mark_eV": -5.4, "upper_mark_eV": -3.0}, "O 2p": {"electrons_per_atom": 4.7, "centre_eV": -3.3, "lower_mark_eV": -5.1, "upper_mark_eV": -1.8}}, "shares_within_0.3_eV_of_the_valence_band_top_percent": {"Np 5f": 91, "O 2p": 6, "V 3d": 1, "the rest": 1}, "shares_within_0.3_eV_of_the_conduction_band_bottom_percent": {"V 3d": 57, "O 2p": 14, "Np 5f": 8, "Np 6d": 2, "the rest": 19}, "shares_of_the_highest_filled_state_percent": {"Np 5f": 89, "O 2p": 7, "V 3d": 2, "the rest": 1}, "shares_of_the_lowest_empty_state_percent": {"V 3d": 53, "O 2p": 10, "Np 5f": 7, "Np 6d": 3, "the rest": 27}}, "structure": {"cell": {"a": 4.678, "b": 11.68, "c": 9.458, "beta": 95.64}, "sites": [["Cd", "4a", 0, 0, 0], ["Np", "4e", 0, 0.3188, 0.25], ["V", "4e", 0, 0.5873, 0.25], ["O", "8f", 0.1583, 0.4914, 0.1437], ["O", "8f", 0.1878, 0.169, 0.6154], ["O", "8f", 0.2309, 0.1576, 0.15]], "relaxed_in": "r²SCAN+U (U = 1 eV on Np and 1 eV on V)", "starting_structure": "a calculated one from the Alexandria database"}, "ground_state": {"method": "r²SCAN+U", "program": "dft", "energy_above_hull_meV_per_atom": 77, "magnetic_order": "antiferromagnetic", "kind_of_order_is_decided_in_this_method": false}, "notes_on_the_results": {"notes": ["The remaining notes are on the crystal's structure and ground state.", "The crystal's relaxation began in space group P-31c with 18 atoms in the primitive cell, and didn't keep that symmetry.", "The magnetic order is undecided, since a start with parallel spins from this structure ends lower.", "Against the structure on which the magnetic orders were first compared, the lowest one's relaxation strains the crystal by up to 22.9% and shifts atoms by up to 0.80 Å.", "Relaxed from the crystal's structure, a start with parallel spins ends as low or lower, so the magnetic order is in doubt.", "The magnetic order is in doubt, since the runs that ranked the orders may have filled the orbitals differently.", "The electrons with a U may settle in several states, and this is the lowest that a search found in this cell. An order of f orbitals can distort a crystal far more here than it really does.", "The ground state's band edges weren't searched for again with spin–orbit coupling, so its gap with that may be too wide."]}, "run_times": {"this_property": ["r²SCAN+U single point with density of states (36 atoms, 54 k-points, 360-point k-mesh for the density of states, spin-polarised): 3.6 min on 16 vCPUs (Intel Xeon)."]}}